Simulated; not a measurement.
{"formula": "CaSb10O10S6", "space_group": "C2/c", "property": "point defect", "of": {"defect": "F on S's site", "site": ["S", "8f", 0.2043, 0.4836, 0.9742]}, "method": {"name": "r²SCAN supercell at one k-point, searched from several starting structures in PBEsol, corrected for its size, and set against HSE06's band edges", "program": "VASP 6.6.1, with our DFT code for the band edges and the permittivity, and pydefect 0.10.1 for the correction"}, "notes": ["The band edges are HSE06's, by our DFT code, 2.5 eV apart. Aligned by the mean electrostatic potential, HSE06's valence-band top lies 0.31 eV below r²SCAN's, and its conduction-band bottom 0.18 eV above r²SCAN's, whose gap is 2.02 eV with the supercell's settings. These values leave out spin–orbit coupling, which narrows the ground state's gap by 0.04 eV. Unless it is said below, a deep level stays put while those edges move, so its depth changes by that edge's shift.", "Only the nearest neighbours are listed, so longer bonds may be left out.", "The remaining notes are on the crystal's structure and ground state.", "The gap in r²SCAN is typically 20 to 30% too narrow, by our tests."], "caution": "Some of these results are doubtful; see the notes after them.", "values": {"stable_charges": null, "transition_levels": null, "formation_energy_with_fermi_level_at_valence_band_top_eV": null, "formation_energy_with_fermi_level_in_mid_gap_eV": null}, "structure": {"cell": {"a": 25.599, "b": 5.721, "c": 17.142, "beta": 117.58}, "sites": [["Ca", "4e", 0, 0.0513, 0.25], ["Sb", "8f", 0.0484, 0.4932, 0.9096], ["Sb", "8f", 0.0601, 0.056, 0.0836], ["Sb", "8f", 0.097, 0.3885, 0.7501], ["Sb", "8f", 0.1638, 0.1131, 0.4503], ["Sb", "8f", 0.2261, 0.4095, 0.1324], ["O", "8f", 0.0242, 0.1698, 0.4815], ["O", "8f", 0.0298, 0.3844, 0.1796], ["O", "8f", 0.0438, 0.1439, 0.6637], ["O", "8f", 0.0615, 0.2808, 0.8251], ["O", "8f", 0.0824, 0.2451, 0.3717], ["S", "8f", 0.1723, 0.0722, 0.3119], ["S", "8f", 0.1751, 0.2533, 0.6417], ["S", "8f", 0.2043, 0.4836, 0.9742]], "relaxed_in": "r²SCAN", "starting_structure": "a measured one from the Crystallography Open Database"}, "ground_state": {"method": "r²SCAN", "program": "our DFT code", "energy_above_hull_meV_per_atom": 0, "magnetic_order": "none"}, "notes_on_the_results": {"notes": ["Charges from +1 to −1 were calculated, in a supercell of 108 atoms whose images lie 11.4 Å apart. There, at one mean-value k-point, away from Γ, VASP relaxed 14 defect structures with PBEsol, and then, with r²SCAN, the best at each charge that the defect held. A relaxation stops, often at its first step in the second functional, once it is predicted to gain under 4 meV more in the first or 8 meV in the second, and that gain is counted. One that runs out of steps may have up to 50 meV left. The size correction (after Kumagai and Oba) uses a static permittivity taken as 15 to 26 by axis. In our DFT code's perturbation theory with r²SCAN a polar vibration is too near zero in frequency to fix the permittivity, and that vibration is taken as real and very soft. Of three sites it is on the one that is lowest at a charge of +1, by 0.04 and 0.19 eV in PBEsol. Its other charges were started only there, and on another site its levels may differ.", "The defect's levels aren't settled, since the perfect crystal itself gains by the distortion that the defect sets off.", "What follows is what came out all the same, and none of it is settled. Started from the distortion around one of the defect's states, the perfect supercell falls by 0.13 eV in PBEsol, and each state's energy may hold a gain of that kind. As the Fermi level rises through the gap, the defect's charge goes from +1 to −1. (+1/−1) lies 1.70 eV above the valence-band top and 0.80 eV below the conduction-band bottom. It takes more than one electron at once (negative U), and there the charge 0 lies 0.18 eV higher with its electron self-trapped (and its self-interaction taken out).", "At a charge of +1, it has 1 Sb at 1.99 Å, where S had 2 Sb at 2.48 to 2.54 Å (of which 1 Sb is now 3.03 Å away), and lies 0.6 Å off the site, and 4 S atoms have moved 0.6 to 0.7 Å off their sites. At a charge of −1, it has 1 Sb at 2.10 Å, where S had 2 Sb at 2.48 to 2.54 Å (of which 2 Sb are now 3.16 to 3.58 Å away), and lies 1.6 Å off the site, and one Sb atom has moved 1.0 Å towards the defect's site.", "Formation energy, not settled: 0.72 eV with the Fermi level in mid-gap (−0.53 eV at the valence-band top and 0.36 eV at the conduction-band bottom), under the conditions of growth that favour the defect most, with chemical potentials, counted from the elements at 0 K, of −3.82 eV for F and −0.52 eV for S, in equilibrium with elemental Sb, solid Sb₂O₃ from the Materials Project, solid Sb₂OS₂ from the Materials Project and solid CaF₂ from the Materials Project. Where the energy is below zero, the defect would form until it had moved the Fermi level.", "At a charge of 0 the defect can capture a hole from the valence-band top, which frees 1.88 eV. Its luminescence isn't settled, since its levels aren't, so these numbers are only for information. The atoms then move, by 7.1 amu^½ Å in mass-weighted distance, and give 0.94 eV to phonons, so the emission peaks at 0.94 eV. Of that relaxation, 0.16 eV is the correction for the cell's size, mostly for the ions' polarisation beyond it. The motion and its forces are only those within the cell. By the forces that set off that motion, the phonons' mean energy is 18 meV, and so the Huang–Rhys factor is 52. That makes the band 0.31 eV wide at half its height in the cold, and 0.53 eV at 300 K. The two states' parabolas cross 0.24 eV up, which is the classical barrier to capture without light. Any error in HSE06's gap passes into these energies. This capture is at the level (+1/0), 1.88 eV above the valence-band top and 0.62 eV below the conduction-band bottom. That isn't among the levels above, since the state at a charge of 0 misses being stable by 0.18 eV where it comes nearest. In that state the electron traps itself. 48% of its orbital is on one Sb, with 14% on one S nearby. The Sb's 3 bonds to S, of 2.38 to 2.51 Å, change by between −0.03 and +0.57 Å. The Sb moves 0.45 Å relative to those neighbours. Another bond of 2.62 Å, between one S and one Sb, lengthens by 0.21 Å."], "on_the_method": {"known_error": "Twenty donors' levels were 0.15 eV from measured ones on average, but the seven deeper than 0.1 eV were 0.4 off and the worst 1.4; formation energies were 0.5 eV off for Schottky and Frenkel pairs, nearly all in halides, and a like calculation of neutral oxygen vacancies was 0.8 eV off."}}, "run_times": {"this_property": ["Our DFT code, HSE06 single point with band energies (54 atoms, 5 k-points, bands at 4 k-points): 12 min on 32 vCPUs (AMD EPYC).", "Our DFT code, r²SCAN single point with band energies (54 atoms, 24 k-points, bands at 4 k-points): 27 s on 16 vCPUs (AMD EPYC).", "Our DFT code, r²SCAN DFPT Γ-point phonons, permittivity and Born charges with their ground state (54 atoms, 24 k-points, further k-points of its own for the field's response): 15 min on 16 vCPUs (AMD EPYC).", "Our DFT code, r²SCAN DFPT Γ-point phonons with their ground state (54 atoms, 60 k-points): 40 min on 16 vCPUs (AMD EPYC).", "pydefect, finite-size charge corrections, 19 runs: 2 to 8 s each on 4 vCPUs, summing to 70 s.", "Its runs, timed or not, include those on the perfect crystal, and any on an element, but not those behind its hull of competing phases."]}}